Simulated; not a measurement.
{"formula": "RhPdPt6", "space_group": "P4/mmm", "property": "magnetic moments under pressure", "method": {"name": "r²SCAN, from cells of slightly less and more volume with the shape and atoms relaxed, at 0 K", "program": "dft", "known_error": "In our tests of r²SCAN on three strongly magnetic metals, the net moment's fall with pressure was within 12% of the measured one in two of them, but three times too small in YFe₂, and in 29 crystals whose d ln m/d ln V was 1 or more, another meta-GGA found no magnetic order in half, and typically differed by a factor of two in the rest."}, "notes": ["The values leave out spin–orbit coupling.", "The remaining notes are on the crystal's structure and ground state.", "The magnetic orders were compared without spin–orbit coupling, which is strong on Rh, and can change which is lowest.", "r²SCAN can give a metal moments that are too large, or that the real one lacks, and can choose the wrong order."], "caution": "The crystal's structure or ground state is in some doubt; see the notes after the results.", "structure": {"cell": {"a": 3.922, "c": 7.859}, "sites": [["Rh", "1a", 0, 0, 0], ["Pd", "1b", 0, 0, 0.5], ["Pt", "1c", 0.5, 0.5, 0], ["Pt", "1d", 0.5, 0.5, 0.5], ["Pt", "4i", 0, 0.5, 0.247]], "relaxed_in": "r²SCAN", "starting_structure": "a calculated one from the Alexandria database"}, "values": {"log_moment_slope_with_log_volume": 3.17, "hydrostatic_bulk_modulus_GPa": 250}, "ground_state": {"method": "r²SCAN", "program": "dft", "energy_above_hull_meV_per_atom": 0, "magnetic_order": "ferromagnetic"}, "notes_on_the_results": {"notes": ["With 2% less and more volume (steps of 0.02 in ln V), and the shape and atoms relaxed, in the same magnetic order, the pressure changes by +5.27 and −4.71 GPa, which is a bulk modulus of 250 GPa. Each 1% of volume changes a by 0.34% and c by 0.32%.", "The integral of the spin density's size, which is 0.53 μB per atom, changes by −6.33% when squeezed and by +6.37% when stretched, so d ln m/d ln V is 3.17. The net moment changes by −0.241 and +0.242 μB per formula unit.", "The remaining notes are on the crystal's structure and ground state.", "Spin–orbit coupling takes the ground state's density of states at the Fermi level from 1.17 to 1.43 per eV per atom. So large a change may come from a sharp peak, and is then unreliable."]}, "run_times": {"this_property": ["r²SCAN relaxation in a fixed cell, 5 runs (8 atoms, 810 k-points, spin-polarised): from 13 s (1 step) to 22 s (3 steps) on 16 vCPUs (AMD EPYC), summing to 81 s."]}}